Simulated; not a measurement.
{"formula": "Pt5B2", "space_group": "C2/c", "property": "Bader charges", "method": {"name": "r²SCAN, with Bader's analysis of the density", "program": "our DFT code", "known_error": "In our tests on over 100 crystals, our DFT code's and VASP's mean charges of an element differed by 0.01 e in the median, and by about 0.3 e at most, in perchlorates, where our DFT code's match a calculation with all the electrons."}, "notes": ["A Bader charge is not an oxidation state: in a salt it's usually smaller, and in an alloy it also counts how the atoms share the space.", "Our own script averages the atoms' charges, and gives any maximum of the density on a bond between two like atoms of a non-metal or metalloid to those atoms.", "Electrons between the atoms, as in an electride, count as an atom's unless the density has a maximum there.", "The values leave out spin–orbit coupling."], "structure": {"cell": {"a": 13.727, "b": 4.78, "c": 5.879, "beta": 103.12}, "sites": [["Pt", "4e", 0, 0.0765, 0.25], ["Pt", "8f", 0.0917, 0.3979, 0.945], ["Pt", "8f", 0.1972, 0.1167, 0.6492], ["B", "8f", 0.1472, 0.2596, 0.2907]], "relaxed_in": "r²SCAN", "starting_structure": "a calculated one from the Alexandria database"}, "values": {"mean_charges_e": {"Pt": -0.19, "B": 0.47}, "mean_basin_volumes_Å3": {"Pt": 16.6, "B": 5.4}}, "ground_state": {"method": "r²SCAN", "program": "our DFT code", "energy_above_hull_meV_per_atom": 38, "magnetic_order": "none"}, "run_times": {"this_property": ["Our DFT code, r²SCAN single point with Bader charges (14 atoms, 576 k-points): 28 s on 16 vCPUs (AMD EPYC)."]}}